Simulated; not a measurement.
{"formula": "Rb2Mg(SO4)2·6H2O", "space_group": "P2_1/c", "property": "refractive index and optical absorption", "method": {"name": "r²SCAN by independent particles, moved to HSE06's gap, without excitons, local fields, phonons or spin–orbit coupling", "program": "dft", "known_error": "In our tests on 54 crystals with direct gaps over 1.2 eV, it missed the refractive index measured below the gap by 3% on average, while Abbe numbers were about a quarter too high, and absorption near the edge was often only half the measured."}, "notes": ["The onsets share the error of HSE06's gap. In our tests on 19 crystals other than halides to which it gave over 6 eV, HSE06 missed the measured gap, mostly an edge of absorption, by 0.65 eV on average, and was usually too narrow.", "The remaining notes are on the crystal's structure and ground state.", "The gap in r²SCAN is typically 20 to 30% too narrow, by our tests."], "values": {"refractive_index_at_long_wavelengths": 1.49, "electronic_permittivity": 2.22, "refractive_index_at_589_nm": 1.5, "refractive_index_at_589_nm_by_polarisation": {"nearly perpendicular to the bc plane": 1.49, "along b": 1.5, "at 5° from c": 1.5}, "birefringence_at_long_wavelengths": 0.01, "birefringence_at_589_nm": 0.011, "abbe_number": 86, "onset_of_direct_absorption_at_1_per_μm_eV": 8.06, "onset_above_band_gap_eV": 1.01, "onset_of_direct_absorption_at_10_per_μm_eV": 9.12, "direct_absorption_at_589_nm_per_μm": 0, "efficiency_of_an_ideal_solar_cell_0.5_μm_thick_by_direct_absorption_percent": 0.0}, "measured": ["Measured: refractive index 1.4759 (single crystal, at 431 nm, least principal value).", "Measured: refractive index 1.467 (monoclinic, least principal value).", "Measured: refractive index 1.465 (monoclinic Tutton's salt, single crystal, at 656.3 nm, least principal value).", "Measured: refractive index 1.478 (monoclinic, greatest principal value).", "Measured: refractive index 1.4667 (single crystal, at 656 nm, middle principal value)."], "structure": {"cell": {"a": 6.225, "b": 12.394, "c": 9.177, "beta": 105.71}, "sites": [["Rb", "4e", 0.3431, 0.1512, 0.629], ["Mg", "2a", 0, 0, 0], ["H", "4e", 0.0129, 0.6868, 0.6485], ["H", "4e", 0.0755, 0.5975, 0.7729], ["H", "4e", 0.087, 0.1272, 0.2426], ["H", "4e", 0.3191, 0.0933, 0.2155], ["H", "4e", 0.3269, 0.6427, 0.5257], ["H", "4e", 0.3417, 0.5602, 0.4011], ["S", "4e", 0.2726, 0.6384, 0.0975], ["O", "4e", 0.0169, 0.1113, 0.8307], ["O", "4e", 0.0601, 0.6765, 0.1249], ["O", "4e", 0.1625, 0.1105, 0.1647], ["O", "4e", 0.2268, 0.5748, 0.9564], ["O", "4e", 0.2955, 0.5673, 0.4945], ["O", "4e", 0.3945, 0.5688, 0.2253], ["O", "4e", 0.4162, 0.7324, 0.0887]], "relaxed_in": "r²SCAN", "starting_structure": "a calculated one from the Materials Project"}, "ground_state": {"method": "r²SCAN", "program": "dft", "energy_above_hull_meV_per_atom": 0, "magnetic_order": "none"}, "notes_on_the_results": {"notes": ["Every transition is moved up by 1.19 eV, which makes the least direct gap 7.05 eV, as in HSE06. That is also its band gap.", "The transition across r²SCAN's least direct gap, at Γ, is forbidden or nearly so: its Kane energy 2|p|²/m is under 0.01 eV. The first transition at that point whose mean Kane energy is 1 eV or more lies 1.67 eV higher.", "Direct absorption that is under 1 per μm, but can still matter in a thick piece, begins at the least direct gap of 7.05 eV.", "Some polarisation reaches 1 per μm at 7.97 eV, and at 8.47 eV all of them do, a spread of 0.50 eV. The first polarisation lies at 42° from a and the last at 29° from c, 88° apart.", "Up to 14 eV, the mean ε₂, smoothed by 0.1 eV, has a peak of 2.0 at 11.7 eV."]}, "run_times": {"this_property": ["HSE06 single point with band energies (62 atoms, 12 k-points, bands at 6 k-points): 39 s on 32 vCPUs (AMD EPYC).", "r²SCAN single point with independent-particle optics (62 atoms, 36 k-points, 18-point k-mesh for the optics, 305 bands, k·p interpolation between the k-points): 61 s on 16 vCPUs (AMD EPYC).", "r²SCAN single point with independent-particle optics (62 atoms, 36 k-points, 1 k-point for the optics, 113 empty bands): 34 s on 16 vCPUs (AMD EPYC).", "Together these used 46 vCPU-minutes."]}}